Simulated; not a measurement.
{"formula": "MoS2", "space_group": "P6_3/mmc", "property": "point defect", "of": {"defect": "Te on S's site"}, "method": {"name": "HSE06 supercell at one k-point, with the atoms relaxed from where r²SCAN+rVV10 left them after a search in PBEsol, and corrected for its size, with r²SCAN+rVV10's changes of energy in a larger supercell of 114 atoms", "program": "VASP 6.6.1, with our DFT code for the band gap and the permittivities, and pydefect 0.10.1 for the correction", "known_error": "This sort of defect wasn't checked systematically, but donors' levels deeper than 0.1 eV were 0.3 eV from measured ones on average, and anion vacancies' 0.5 eV; those tests had no larger supercell and no relaxation in the hybrid. This method failed a later check on impurities of many sorts, though it would have passed without the cases in Ge. It missed 11 of 52 measured levels, and we allowed at most a fifth. With each missed one put at a band edge, it was off by 17% of the gap on average, and a guess of mid-gap by 24%. That leaves out 54 more, which it hadn't settled or hadn't been run for. Of the 33 in hosts other than Ge it missed 2, and was off by 9%, against that guess's 24%."}, "notes": ["Charges from +2 to −2 were calculated, in a supercell of 54 atoms whose images lie 9.5 Å apart. There, at one mean-value k-point, away from Γ, VASP relaxed 15 defect structures with PBEsol, and then, with r²SCAN+rVV10, the best at each charge that the defect held. A relaxation stops, often at its first step in the second functional, once it is predicted to gain under 4 meV more in the first or 8 meV in the second, and that gain is counted. One that runs out of steps may have up to 50 meV left. The size correction (after Kumagai and Oba) uses a static permittivity of 5.8 to 14.8 by axis.", "An electron that might trap itself beside it wasn't sought. Only the nearest neighbours are listed, so longer bonds may be left out."], "caution": "The crystal's structure or ground state is in some doubt; see the notes after the results.", "values": {"host_band_gap_eV": 1.45, "stable_charges": [0], "transition_levels": []}, "structure": {"cell": {"a": 3.173, "c": 12.435}, "sites": [["Mo", "2c", "1/3", "2/3", 0.25], ["S", "4f", "1/3", "2/3", 0.6249]], "relaxed_in": "r²SCAN+rVV10", "starting_structure": "a measured one from the Crystallography Open Database"}, "ground_state": {"method": "r²SCAN+rVV10", "program": "our DFT code", "energy_above_hull_meV_per_atom": 0, "magnetic_order": "none"}, "notes_on_the_results": {"notes": ["VASP then relaxed the perfect cell and one of the defect's structures in HSE06, on the same lattice but without dispersion forces. The perfect cell's atoms moved by up to 0.02 Å, which gained 0.19 eV, and the defect's structures were given the same moves beforehand. The valence-band top is the perfect cell's highest level, moved by r²SCAN's step from its k-point to the true top. The gap of 1.45 eV is HSE06's by our DFT code on r²SCAN's structure, less the 0.02 eV by which relaxing narrowed it at the cell's k-point.", "With r²SCAN+rVV10, VASP also relaxed the states that are stable or nearly so in a larger supercell, of 114 atoms whose images lie 13.8 Å apart, and corrected them likewise. That changed their energies by 0.00 eV at 0. HSE06 wasn't run in that cell, and its energies at those charges are given the same changes.", "The defect is neutral at every Fermi level, with no level found in the gap. No positive state was found to be stable in the gap. No negative state was found to be stable in the gap.", "Counting from the valence-band top, the study from r²SCAN+rVV10's energies, in HSE06's gap of 1.47 eV on r²SCAN's structure, has no level in the gap.", "At a charge of 0, it has 3 Mo at 2.68 Å and 6 S at 3.22 Å, where S had 3 Mo at 2.39 Å and 6 S at 3.17 Å, and lies 0.3 Å off the site.", "The defect's own relaxation in HSE06 gained 0.00 eV at 0.", "The functionals r²SCAN+rVV10, HSE06 and DD-RSH-CAM agree that this defect stays neutral, with no donor or acceptor level. These results aren't independent: each hybrid starts from r²SCAN+rVV10's structures and spins and tries no other charge, and r²SCAN+rVV10 takes HSE06's band edges.", "The remaining notes are on the crystal's structure and ground state.", "At its size, the gap in r²SCAN+rVV10 is typically 20 to 40% too narrow, by our tests, and can be under half the real one."]}, "run_times": {"this_property": ["Our DFT code, r²SCAN single point, 2 runs (6 atoms): 4 s (98 k-points) and 9 s (432 k-points) on 4 vCPUs (Intel Xeon).", "Our DFT code, r²SCAN single point with band energies, 4 runs (6 atoms): from 7 s (98 k-points, bands at 8 k-points) to 11 s (98 k-points, bands at 79 k-points) on 4 vCPUs (Intel Xeon), summing to 34 s.", "Our DFT code, HSE06 single point with band energies (6 atoms, 243 k-points, bands at 4 k-points): 47 s on 16 vCPUs (Intel Xeon).", "Our DFT code, r²SCAN DFPT Γ-point phonons, permittivity and Born charges with their ground state (6 atoms, 243 k-points, further k-points of its own for the field's response): 12 s on 16 vCPUs (Intel Xeon).", "pydefect, finite-size charge corrections, 13 runs: 2 to 3 s each on 4 vCPUs (AMD EPYC), summing to 36 s.", "Its runs, timed or not, include those on the perfect crystal, and the semilocal search for the defect's structures."]}}